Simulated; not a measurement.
{"formula": "SrCa3O4", "space_group": "Pm-3m", "property": "large polarons", "method": {"name": "r²SCAN, by Fröhlich's model and Feynman's solution of it, from the band masses, the Born charges and the vibrations at Γ", "program": "dft", "known_error": "In our tests on six simple semiconductors and halides, the electrons' coupling lay within 20% of the value that follows from measurements in five (listed by Devreese, arXiv:cond-mat/0004497) and was half of it in CuCl (whose measured phonon we took from memory), and holes, edges of d or f bands and compounds of Pb, Bi or Po weren't tested."}, "notes": ["Masses are in electron masses, at the polar phonons' energy from each band edge, and α is the Fröhlich coupling. The model leaves out short-range forces, which can trap a carrier whatever its α.", "The remaining notes are on the crystal's structure and ground state.", "The gap in r²SCAN is typically 20 to 30% too narrow, by our tests."], "values": {"electron_frohlich_coupling": 2.6, "electron_polaron_binding_meV": 171, "electron_polaron_mass_m_e": 1.0, "hole_frohlich_coupling": 4.18, "hole_polaron_binding_meV": 282, "hole_polaron_mass_m_e": 4.4, "mean_longitudinal_polar_phonon_meV": 63}, "structure": {"cell": {"a": 4.901}, "sites": [["Sr", "1a", 0, 0, 0], ["Ca", "3c", 0, 0.5, 0.5], ["O", "1b", 0.5, 0.5, 0.5], ["O", "3d", 0.5, 0, 0]], "relaxed_in": "r²SCAN", "starting_structure": "a calculated one from the Materials Project"}, "ground_state": {"method": "r²SCAN", "program": "dft", "energy_above_hull_meV_per_atom": 45, "magnetic_order": "none"}, "notes_on_the_results": {"notes": ["ε∞ is 3.53 and ε₀ is 18.2, and 1/ε∞ − 1/ε₀, as a mean over directions, is 0.229. The longitudinal polar modes that screen most lie between 46 and 68 meV.", "Electrons, at Γ: the conductivity mass is 0.58, and α uses ⟨√m⟩² = 0.60, over 3 bands. Summed over the polar modes, α is 2.60, and with a mean phonon of 63 meV the length √(ħ/2mω) is 10.0 Å. The polaron is bound by 171 meV, and its mass is 1.0. The bands' mixing, which is left out, would make the polaron heavier.", "Holes, at Γ: the conductivity mass is 1.3, and α uses ⟨√m⟩² = 1.5, over 3 bands. Summed over the polar modes, α is 4.18, and with a mean phonon of 63 meV the length √(ħ/2mω) is 6.2 Å. The polaron is bound by 282 meV, and its mass is 4.4. With the band's anisotropy, the coupling is taken to add to the polaron's mass as α = 4.67 would in a round band. The bands' mixing, which is left out, would make the polaron heavier. By direction and band, the masses run from about 0.38 to 5.5 or more, so one mass stands for them only roughly."]}, "run_times": {"this_property": ["r²SCAN DFPT Γ-point phonons, permittivity and Born charges with their ground state (8 atoms, 5×5×5 k-mesh, further k-points of its own for the field's response): 37 s on 4 vCPUs (Intel Xeon Platinum 8375C).", "r²SCAN single point with band energies (8 atoms, 5×5×5 k-mesh, bands at 49 k-points): 8 s on 4 vCPUs (AMD EPYC).", "Together these used 3.0 vCPU-minutes."]}}